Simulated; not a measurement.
{"formula": "Au(SeO3)Cl", "space_group": "P-1", "property": "point defect", "of": {"defect": "interstitial Au"}, "method": {"name": "HSE06 supercell at one k-point, with the atoms held where r²SCAN+rVV10 left them after a search in PBEsol, and corrected for its size", "program": "VASP 6.6.1, with our DFT code for the band gap and the permittivities, and pydefect 0.10.1 for the correction"}, "notes": ["Charges from +3 to −1 were calculated, in a supercell of 72 atoms whose images lie 10.8 Å apart. There, at one mean-value k-point, away from Γ, VASP relaxed eleven defect structures with PBEsol, and then, with r²SCAN+rVV10, the best at each charge that the defect held. A relaxation stops, often at its first step in the second functional, once it is predicted to gain under 4 meV more in the first or 8 meV in the second, and that gain is counted. One that runs out of steps may have up to 50 meV left. The size correction (after Kumagai and Oba) uses a static permittivity of 4.0 to 8.3 by axis.", "Each charge's spin was chosen at a k-point that splits degenerate levels, and in PBEsol unless another came close there, so a higher one may be the true one. Only its likeliest places were calculated, so a lower one may have been missed. Only the nearest neighbours are listed, so longer bonds may be left out.", "The remaining notes are on the crystal's structure and ground state.", "In our tests on compounds of Rh, Ir, Pd, Pt or Au with oxygen or a halogen, the gap in r²SCAN+rVV10 was typically 30 to 50% narrower than HSE06's, which may itself be too wide."], "caution": "Some of these results are doubtful; see the notes after them.", "values": {"host_band_gap_eV": 2.75, "stable_charges": [2, 1, 0], "further_charges_may_be_stable": true, "transition_levels": [{"charges": "+2/+1", "above_valence_band_eV": 0.05, "below_conduction_band_eV": 2.71}, {"charges": "+1/0", "above_valence_band_eV": 2.13, "below_conduction_band_eV": 0.63}]}, "structure": {"cell": {"a": 4.171, "b": 9.725, "c": 10.543, "alpha": 80.25, "beta": 87.65, "gamma": 86.92}, "sites": [["Au", "1a", 0, 0, 0], ["Au", "1b", 0, 0, 0.5], ["Au", "2i", 0.003, 0.5801, 0.1864], ["Se", "2i", 0.2212, 0.7134, 0.8982], ["Se", "2i", 0.3072, 0.1337, 0.7263], ["Cl", "2i", 0.2719, 0.1992, 0.432], ["Cl", "2i", 0.357, 0.497, 0.654], ["O", "2i", 0.0288, 0.7628, 0.2457], ["O", "2i", 0.0864, 0.0043, 0.6831], ["O", "2i", 0.0695, 0.3982, 0.1261], ["O", "2i", 0.0886, 0.1706, 0.0699], ["O", "2i", 0.3447, 0.6468, 0.0502], ["O", "2i", 0.3766, 0.0459, 0.8788]], "relaxed_in": "r²SCAN+rVV10", "starting_structure": "a measured one from the Crystallography Open Database"}, "ground_state": {"method": "r²SCAN+rVV10", "program": "our DFT code", "energy_above_hull_meV_per_atom": 0, "magnetic_order": "none"}, "notes_on_the_results": {"notes": ["VASP then ran HSE06 on four of the defect's structures and on the perfect cell, with the atoms held. Those are the states that were stable in r²SCAN or might become so, with any other spin that lay lowest in PBEsol but that neither of the two could hold, and the hybrid hasn't tested any other charge. The valence-band top is the perfect cell's highest level, moved by r²SCAN's step from its k-point to the true top, and the gap of 2.8 eV is HSE06's by our DFT code. These values leave out spin–orbit coupling, which hardly changes the ground state's gap.", "As the Fermi level rises through the gap, the defect's charge goes from +2 to +1, then 0. (+2/+1) lies 0.05 eV above the valence-band top and 2.71 eV below the conduction-band bottom. (+1/0) lies 2.13 eV above the valence-band top and 0.63 eV below the conduction-band bottom. No negative state was found to be stable in the gap (but no starting structure put a second electron into the first one's distortion).", "Counting from the valence-band top, the study from r²SCAN+rVV10's energies, in the same gap, has (+2/+1) at 0.17 eV; (+1/0) at 1.92 eV. That study's energy at a charge of 0 isn't plain r²SCAN's, whose self-interaction tends to spread a carrier. The trapped electron's energy is taken from its orbital, as calculated in the same structure without that carrier. Not all of that study's levels are settled.", "At a charge of +2, with one unpaired electron and 50% of the atoms' spin on one Au, it has 1 O at 2.22 Å and 3 Cl at 2.42 to 2.53 Å. At a charge of +1, it has 2 Cl at 2.33 Å. At a charge of 0, with one unpaired electron and 53% of the atoms' spin on one Au, it has 2 Cl at 2.30 Å.", "With self-interaction taken out, the study in r²SCAN traps an electron 0.84 eV from the conduction-band bottom, at a charge of 0. Methods can differ by half an eV or more on such a carrier, even on one structure.", "Where Au has a partly filled d or f shell, its levels are less sure, since its structures and spins come from semilocal functionals, and a hybrid too can misplace such a shell. That near the valence-band top, and at so high a charge, (+2/+1) may not lie in the gap at all, given the error of the correction for the cell's size.", "HSE06 often makes so wide a gap too narrow, by a few tenths of an eV or, in the widest, by over 2 eV, so levels may lie further from one edge or both than is given, and one just inside the true gap may be missed."], "on_the_method": {"known_error": "This sort of defect wasn't checked systematically, but donors' levels deeper than 0.1 eV were 0.3 eV from measured ones on average, and anion vacancies' 0.5 eV."}}, "run_times": {"this_property": ["Our DFT code, r²SCAN single point (24 atoms, 24 k-points): 25 s on 4 vCPUs (AMD EPYC).", "Our DFT code, r²SCAN single point (24 atoms, 96 k-points): 20 s on 16 vCPUs (AMD EPYC).", "Our DFT code, r²SCAN single point with band energies, 3 runs (24 atoms, 24 k-points): from 13 s (bands at 30 k-points) to 21 s (bands at 109 k-points) on 16 vCPUs (AMD EPYC), summing to 54 s.", "Our DFT code, HSE06 single point with band energies (24 atoms, 24 k-points, bands at 1 k-point): 4.6 min on 16 vCPUs (Intel Xeon).", "Our DFT code, r²SCAN single point with band energies (24 atoms, 56 k-points, bands at 4 k-points): 14 s on 16 vCPUs (Intel Xeon).", "Our DFT code, r²SCAN DFPT Γ-point phonons, permittivity and Born charges with their ground state (24 atoms, 40 k-points, further k-points of its own for the field's response): 4.0 min on 16 vCPUs (Intel Xeon).", "pydefect, finite-size charge corrections, 21 runs: 2 to 4 s each on 4 vCPUs, summing to 53 s.", "Its runs, timed or not, include those on the perfect crystal, and the semilocal search for the defect's structures."]}}